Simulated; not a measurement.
{"formula": "Rh2TiSn", "space_group": "I4/mmm", "property": "relaxed structure and ground state", "method": {"name": "AM05", "program": "VASP 6.6.1", "in_general": "The crystal is relaxed with density functional theory in VASP, a plane-wave PAW code, using AM05, a GGA functional, with spin. DFT starts from a learned potential's guess (PET-MAD or PET-OMat) where that lies near the starting structure, and from the starting structure too where the guess goes far. A few collinear magnetic orders are tried wherever a moment survives, and the relaxation keeps the starting symmetry unless such an order lowers it. All this is at 0 K, for perfectly ordered crystals, without zero-point energy, spin–orbit coupling, a Hubbard U or long-range dispersion forces. VASP gives the energies, forces and stresses, and our own optimiser moves the atoms and the cell, with the stress corrected for the finite cutoff."}, "values": {"volume_Å3_per_atom": 15.2, "density_g_per_cm3": 10.17, "formation_energy_eV_per_atom": -0.759, "band_gap_eV": 0.0, "magnetic_order": "none"}, "structure": {"cell": {"a": 4.081, "c": 7.3}, "sites": [["Rh", "4d", 0, 0.5, 0.25], ["Ti", "2a", 0, 0, 0], ["Sn", "2b", 0, 0, 0.5]], "relaxed_in": "AM05", "starting_structure": "a calculated one from the Open Quantum Materials Database", "before_relaxation": {"space_group": "I4/mmm", "cell": {"a": 4.146, "c": 7.364}, "sites": [["Rh", "4d", 0, 0.5, 0.25], ["Ti", "2a", 0, 0, 0], ["Sn", "2b", 0, 0, 0.5]]}}, "notes_on_the_results": {"notes": ["Relaxed Rh₂TiSn: space group I4/mmm, 4 atoms in the primitive cell, 15.20 Å³ per atom, 10.17 g/cm³", "Neighbours: Rh has 4 Ti at 2.74 Å, 4 Sn at 2.74 Å and 4 Rh at 2.89 Å [cuboctahedron]. Ti has 8 Rh at 2.74 Å and 4 Sn at 2.89 Å [cuboctahedron]. Sn has 8 Rh at 2.74 Å and 4 Ti at 2.89 Å [cuboctahedron].", "Formation energy: −0.759 eV per atom, from fcc Rh (space group Fm-3m), ω-Ti (space group P6/mmm; AM05 puts this form 16 meV per atom lower than hcp Ti) and grey Sn (space group Fd-3m).", "Magnetism: no moments. No lower state came from starting with parallel spins.", "Band gap (AM05): none, so it is a metal. The density of states at the Fermi level, averaged over about 0.1 eV, is 0.49 per eV per atom."]}, "run_times": {"this_calculation": ["The learned potential PET-MAD, first guess at the structure, which DFT may not use (4 atoms): 10 s on 4 vCPUs (Intel Xeon).", "VASP, AM05 single point, 3 runs (4 atoms, light settings): from 17 s (432 k-points) to 25 s (432 k-points, spin-polarised) on 16 vCPUs, summing to 63 s.", "The learned potential PET-OMat, finite-difference Hessian to precondition DFT's relaxation, 2 runs (4 atoms): 7 to 8 s each on 4 vCPUs (Intel Xeon).", "VASP, AM05 relaxation, 2 runs (4 atoms): 50 s (7×7×7 k-mesh, 3 steps) and 2.6 min (2,025 k-points, 4 steps) on 16 vCPUs (Intel Xeon).", "VASP, AM05 single point with band energies (4 atoms, 800 k-points, bands at 196 k-points): 54 s on 16 vCPUs (AMD EPYC).", "Together these used 88 vCPU-minutes."]}}